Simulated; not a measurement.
{"formula": "SrAl2SiO6", "space_group": "C2/c", "property": "lattice thermal conductivity", "of": {"temperature_K": 300}, "method": {"name": "the phonons' Boltzmann equation by relaxation times, with three-phonon and isotope scattering, and wave-like tunnelling between branches, on forces from r²SCAN", "program": "The DFT code and phono3py 4.13, with our own scripts for the force constants", "known_error": "In our tests near 300 K, some in PBEsol, crystals that were too anharmonic for this method or had imaginary modes came out at 0.3 to 4 times the measured value."}, "notes": ["The crystal is taken as perfectly ordered, and any mixing of its elements on one kind of site, as in a solid solution, would usually lower the conductivity, and greatly if their masses differ widely.", "An element's sites are numbered in the order in which the structure lists them.", "Wavevectors q are in the reciprocal axes of the conventional cell.", "The remaining notes are on the crystal's structure and ground state.", "The gap in r²SCAN is typically 20 to 30% too narrow, by our tests."], "caution": "Some of these results are doubtful; see the notes after them.", "structure": {"cell": {"a": 10.751, "b": 9.126, "c": 6.198, "beta": 120.54}, "sites": [["Sr", "4e", 0, 0.1914, 0.25], ["Al", "8f", 0.2052, 0.4381, 0.1549], ["Si", "4e", 0, 0.809, 0.25], ["O", "8f", 0.0997, 0.2836, 0.0001], ["O", "8f", 0.1047, 0.0913, 0.6925], ["O", "8f", 0.1773, 0.4396, 0.4146]], "relaxed_in": "r²SCAN", "starting_structure": "a calculated one from the Alexandria database"}, "values": {"conductivity_W_per_m_K": null}, "ground_state": {"method": "r²SCAN", "program": "dft", "energy_above_hull_meV_per_atom": 72, "magnetic_order": "none"}, "notes_on_the_results": {"notes": ["The conductivity isn't settled, since the fitted force constants give imaginary phonons, among them a long sound wave of 11i cm⁻¹ at q = (0, 1/6, 0) (in the Brillouin zone of C2/c), with 53% of its kinetic energy on Sr, 31% on O (13% on O2 and 12% on O3) and 10% on Al, which may be the fit's error or a real instability.", "With the imaginary modes simply left out, phono3py gives 2.6 W/(m K) at 300 K, as a mean over directions, with principal values from 1.5 to 3.6. That is by relaxation times and tunnelling, and without four-phonon scattering. It may be far off, and counts as no value. In our test in DFT, five real crystals with modes of up to 110i cm⁻¹ came out at 0.3 to 1.9 times their measured conductivities.", "Its harmonic spectrum, by frozen waves, leaves it unsettled whether any mode is imaginary. The lowest came out at 8i cm⁻¹ at q = (0, 1/4, 0)."]}, "run_times": {"this_property": ["Drawing of randomly displaced supercells: 3 s on 4 vCPUs (AMD EPYC).", "r²SCAN single point, 64 runs: from 5 s (60 atoms, 2×2×2 k-mesh) to 23 s (80 atoms, 2×2×2 k-mesh) on 16 vCPUs, summing to 13 min.", "r²SCAN single point, 10 runs: from 18 s (80 atoms, 2 k-points) to 26 s (60 atoms, 4 k-points) on 4 vCPUs (Intel Xeon), summing to 3.5 min.", "r²SCAN DFPT permittivity and Born charges with their ground state (20 atoms, 36 k-points, further k-points of its own for the field's response): 22 s on 16 vCPUs (Intel Xeon).", "phono3py, harmonic phonons, after a fit of force constants to given forces (20 atoms, 350 q-points): 1.9 min on 16 vCPUs (AMD EPYC).", "phono3py, phonon Boltzmann transport by relaxation times with three-phonon scattering, after a fit of force constants to given forces (20 atoms, 350 q-points): 4.2 min on 16 vCPUs (AMD EPYC).", "Together these used 5.4 vCPU-hours."]}}